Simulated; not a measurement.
{"formula": "TlSrSCl", "space_group": "R3m", "property": "effective masses", "method": {"name": "r²SCAN+rVV10 without spin–orbit coupling or phonons, as the bare bands' conductivity masses, averaged over each edge's carriers at 300 K", "program": "The DFT code and BoltzTraP2 26.3.1", "known_error": "In our tests against HSE06 with spin–orbit coupling, r²SCAN's mean masses were 8% off for the electrons of 12 semiconductors and 13% off for the holes of nine, which were mostly too light."}, "notes": ["A carrier's mass is the harmonic mean over directions.", "The distance to the next band is the least at one k-point, among the states within 0.1 eV of the edge.", "Spin–orbit coupling on its heavy atoms can change the masses markedly.", "Coordinates of k are in the reciprocal axes of the conventional cell.", "The remaining notes are on the crystal's structure and ground state.", "Without spin–orbit coupling, the gap in r²SCAN+rVV10 of a halide of Tl or Pb is typically about 10% too narrow.", "With spin–orbit coupling a gap in r²SCAN+rVV10 is usually too narrow, so it needn't be nearer the real one than the gap without."], "caution": "Some of these results are doubtful; see the notes after them.", "structure": {"cell": {"a": 4.251, "c": 23.208}, "sites": [["Tl", "3a", 0, 0, 0], ["Sr", "3a", 0, 0, 0.1876], ["S", "3a", 0, 0, 0.5901], ["Cl", "3a", 0, 0, 0.7847]], "relaxed_in": "r²SCAN+rVV10", "starting_structure": "a calculated one from the Alexandria database"}, "values": {"electron_mass_mₑ": 1.4, "electron_masses_by_direction_mₑ": {"in the ab plane": 1.2, "along c": 2.4}, "electron_density_of_states_mass_mₑ": 3.3, "effective_density_of_conduction_states_at_300_K_per_cm3": 1.5e+20, "conduction_bottom_at": "zone-boundary point k = (0.5, 0, 0.5)", "distance_to_the_next_conduction_band_eV": 0.88, "hole_mass_mₑ": 1.0, "hole_masses_by_direction_mₑ": {"in the ab plane": 1.7, "along c": 0.57}, "hole_density_of_states_mass_mₑ": 1.1, "effective_density_of_valence_states_at_300_K_per_cm3": 3e+19, "valence_top_at": "zone-boundary point k = (0, 0, 1.5)", "distance_to_the_next_valence_band_eV": 0.55}, "ground_state": {"method": "r²SCAN+rVV10", "program": "dft", "energy_above_hull_meV_per_atom": 38, "magnetic_order": "none"}, "notes_on_the_results": {"notes": ["HSE06 puts the conduction bottom at zone-boundary point k = (0, 0, 1.5), so the electrons' masses may differ from these."]}, "run_times": {"this_property": ["r²SCAN+rVV10 single point with band energies, 5 runs (4 atoms, 81 k-points): from 14 s (bands at 58 k-points) to 31 s (bands at 284 k-points) on 4 vCPUs, summing to 1.9 min.", "BoltzTraP2, band interpolation and Boltzmann transport (4 atoms, 2 bands, 557 irreducible k-points): 5 s on 4 vCPUs (Intel Xeon).", "Together these used 7.9 vCPU-minutes."]}}